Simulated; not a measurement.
{"title": "The binding of W–O pairs in Mo", "host": {"structure": "body-centred cubic", "space_group": "Im-3m (229)", "sites_in_the_supercell": 108, "its_shortest_side_Å": 13.4}, "method": "Plane-wave PAW DFT in VASP 6.6.1, at 0 K and with no zero-point energy, in one periodic supercell of the ideal crystal. The learned potential PET-MAD proposed starts, and r²SCAN relaxed them. PBEsol and RPBE are single points on those structures, scaled to each one's own volume, and might themselves prefer others. All three share r²SCAN's corrections for a denser k-mesh and for elastic images. Relaxations were at a fixed lattice, at 420 eV on a 2×2×2 Γ-centred mesh. The pairs' began shaken, and any symmetry that they nearly ended with was then made exact. The guests' values are from final single points at 500 eV, on a 3×3×3 Γ-centred mesh, with Gaussian smearing of 0.2 eV extrapolated to none. The denser mesh is 5×5×5 Γ-centred, with r²SCAN's density held, so VASP warns of its stress and forces, which aren't used. The potential relaxed 37 placings of the pair, and r²SCAN 5 of those: the nearest few, and the potential's lowest. So a lower form, or a bound one further apart, can have been missed. Sites are compared without the correction for images, with a replaced atom going to the bulk. Alone, W was first relaxed without spin, and then given a starting moment in the final point. No lone moment over 0.15 μB lasted, and the pairs ran without spin. A run with spin began with a few cycles of PBEsol+U, which aren't meant to converge, so that its moments started full. No value has a U.", "definitions": "A binding energy is the total energy of the two lone guests' cells, less that of the pair's cell and the perfect one, so it's positive where they attract. It's corrected for each cell's elastic energy with its periodic images, by point dipoles in an anisotropic continuum, from r²SCAN's stresses and stiffness in all three methods. Each guest is on the site that r²SCAN found lowest for it alone, of those listed as tried, and may shift in a pair. Only the lowest place of each sort is given, and another, such as a second kind of void, can lie within 0.03 eV. The host lacks only the atoms that the guests replace. No further vacancy, antisite or third guest takes part, and nothing precipitates, though any of those may lie far lower. Spins are collinear, with no spin–orbit coupling. A relaxation volume is that by which the free crystal would swell, and a moment is that in the atom's own sphere. A guest's neighbours are the host's atoms up to 0.35 Å beyond its nearest. A lone guest's offset of under 0.1 Å from its site may only be left from a shaken start.", "lab_check": "Pairs of a substitutional and an interstitial guest missed our mark against measurements. For O with Ti, V and Ta in Nb, r²SCAN binds too weakly by 0.19, 0.14 and 0.24 eV (27, 25 and 80%), so its mean error is 37% of their mean binding, where the mark was 30%. The signs and the order are right. Those measurements (Lauf and Altstetter, Acta Metall. 27, 1979) rest on a model of trapping in alloys of a few per cent. No other host, and no interstitial but O, was checked.", "known_errors": "The cell's size is probably the largest error. Going from 108 to 256 atoms moved r²SCAN's binding energy of the closest pair by 0.004 eV (2%) for Al–Al in Cu and 0.005 (10%) for Cu–Cu in Al, but by 0.08 (48%) for Ti–O in Al, whose greatest fell by 0.06 (60%). So one of under about 0.1 eV may be the cell's, even where the methods agree. Relaxing at the coarser settings can leave 0.02 eV, which is 20% of a weak binding of 0.1 eV. In five cases, denser meshes moved r²SCAN's by up to 0.024 eV (at most 14% of a case's largest), and the other two methods', with the shared correction, by up to 0.04 (at most 42%). In two, a higher cutoff with harder datasets moved them by up to 0.008 eV (5%). Those tests moved a lone guest's relaxation volume by up to 1.3 Å³ (20%). A harder search with the same potential, from another seed, found no lower pair in 6 of 6 cases. All these tests were in Al or Cu, but for one of the self-consistent mesh in Mo. Halving the smearing moves a binding energy by 0.005 eV on average (5% of a weak one), and by up to 0.025. No second code has repeated these values.", "host's_volume_per_atom_Å³": {"r²SCAN": 15.7, "PBEsol": 15.36, "RPBE": 16.04}, "lone_guests_in_r²SCAN": {"W": {"site": "in place of Mo", "neighbours_Å": "8 Mo at 2.73", "off_its_site_Å": 0.0, "Bader_charge": -0.18, "moment_μB": 0.0, "relaxation_volume_Å³": 0.3, "principal_elastic_dipoles_eV": [0.5, 0.5, 0.5]}, "O": {"site": "between the sites", "other_sites_tried_eV_above_it": {"off-centre in a vacancy of Mo": 0.35}, "neighbours_Å": "2 Mo at 1.94, 2 Mo at 2.22, 2 Mo at 2.28", "Bader_charge": -1.28, "relaxation_volume_Å³": 8.8, "principal_elastic_dipoles_eV": [8.1, 8.1, 28.9]}}, "pairs": [{"distance_Å": 1.94, "binding_energy_eV": {"r²SCAN": -0.185, "PBEsol": -0.187, "RPBE": -0.172}, "of_which_the_corrections_eV": {"for_images": 0.002, "to_the_densest_mesh": -0.005}, "r²SCAN": {"shared_neighbours": 0, "change_in_relaxation_volume_Å³": 0.3, "host's_largest_move_Å": 0.36, "W": {"neighbours_Å": "1 Mo at 2.58, 3 Mo at 2.59, 1 Mo at 2.92", "off_its_site_Å": 0.36, "Bader_charge": 0.1}, "O": {"neighbours_Å": "1 Mo at 1.94, 1 Mo at 2.21, 2 Mo at 2.26", "Bader_charge": -1.29}}}, {"distance_Å": 2.05, "binding_energy_eV": {"r²SCAN": -0.139, "PBEsol": -0.114, "RPBE": -0.102}, "of_which_the_corrections_eV": {"for_images": -0.001, "to_the_densest_mesh": -0.017}, "r²SCAN": {"shared_neighbours": 2, "change_in_relaxation_volume_Å³": 0.5, "host's_largest_move_Å": 0.33, "W": {"neighbours_Å": "2 Mo at 2.69, 2 Mo at 2.75, 2 Mo at 2.76, 2 Mo at 3.02", "off_its_site_Å": 0.07, "Bader_charge": 0.13}, "O": {"neighbours_Å": "2 Mo at 1.94, 1 Mo at 2.10", "Bader_charge": -1.26}}}, {"distance_Å": 3.54, "binding_energy_eV": {"r²SCAN": -0.017, "PBEsol": -0.015, "RPBE": -0.017}, "of_which_the_corrections_eV": {"for_images": 0.003, "to_the_densest_mesh": -0.004}, "r²SCAN": {"shared_neighbours": 2, "change_in_relaxation_volume_Å³": 0.0, "host's_largest_move_Å": 0.37, "W": {"neighbours_Å": "2 Mo at 2.72, 4 Mo at 2.74, 2 Mo at 2.75", "off_its_site_Å": 0.02, "Bader_charge": -0.17}, "O": {"neighbours_Å": "2 Mo at 1.94, 4 Mo at 2.25", "Bader_charge": -1.28}}}, {"distance_Å": 3.79, "binding_energy_eV": {"r²SCAN": -0.018, "PBEsol": -0.01, "RPBE": -0.003}, "of_which_the_corrections_eV": {"for_images": -0.001, "to_the_densest_mesh": -0.009}, "r²SCAN": {"shared_neighbours": 1, "change_in_relaxation_volume_Å³": 0.2, "host's_largest_move_Å": 0.35, "W": {"neighbours_Å": "1 Mo at 2.62, 1 Mo at 2.71, 2 Mo at 2.73, 3 Mo at 2.75, 1 Mo at 2.79", "off_its_site_Å": 0.04, "Bader_charge": -0.16}, "O": {"neighbours_Å": "2 Mo at 1.94, 1 Mo at 2.08, 1 Mo at 2.18", "Bader_charge": -1.26}}}, {"distance_Å": 4.85, "binding_energy_eV": {"r²SCAN": 0.01, "PBEsol": 0.005, "RPBE": 0.008}, "of_which_the_corrections_eV": {"for_images": 0.0, "to_the_densest_mesh": -0.001}, "r²SCAN": {"shared_neighbours": 1, "change_in_relaxation_volume_Å³": 0.0, "host's_largest_move_Å": 0.37, "W": {"neighbours_Å": "4 Mo at 2.69, 4 Mo at 2.79, 1 Mo at 2.91", "off_its_site_Å": 0.12, "Bader_charge": -0.12}, "O": {"neighbours_Å": "2 Mo at 1.94, 2 Mo at 2.22, 2 Mo at 2.28", "Bader_charge": -1.28}}}], "greatest_binding_energy_of_these_eV": {"r²SCAN": 0.01, "PBEsol": 0.005, "RPBE": 0.008}, "the_methods'_agreement": {"r²SCAN's_lowest_form_within_0.15_Å_of_the_closest": "repels in r²SCAN, PBEsol and RPBE", "each_method's_lowest_form": "is within 0.02 eV of no binding in r²SCAN, PBEsol and RPBE", "methods_that_prefer_another_form_than_r²SCAN's_by_over_0.02_eV": "none"}, "atoms_near_r²SCAN's_lowest_pair_Å": "W 0.00 0.00 0.00; O 0.04 0.00 4.85; Mo -0.01 0.00 2.91; Mo -0.01 0.00 6.80; Mo 1.59 -1.59 4.85; Mo 1.59 1.59 4.85; Mo -1.59 1.59 4.85; Mo -1.59 -1.59 4.85; Mo 1.58 -1.58 -1.48; Mo -1.58 1.59 -1.48; Mo 1.58 1.58 -1.48; Mo -1.58 -1.59 -1.48; Mo 1.59 1.59 1.65; Mo 1.59 -1.59 1.65; Mo -1.59 -1.59 1.65; Mo -1.59 1.59 1.65; Mo 0.00 0.00 -3.06; Mo 3.16 0.00 0.10; Mo -3.16 0.00 0.10; Mo 0.00 3.16 0.10; Mo 0.00 -3.16 0.10", "run_times": ["a reference's energy against its size, by r²SCAN in VASP (1 atoms): 62 s on 32 vCPUs (AMD EPYC).", "a reference's energy against its size, by PBEsol in VASP (1 atoms): 46 s on 32 vCPUs (AMD EPYC).", "a reference's energy against its size, by RPBE in VASP (1 atoms): 48 s on 32 vCPUs (AMD EPYC).", "a relaxation by r²SCAN at the quick settings, in VASP, 11 runs (108 to 109 atoms): 2,053 to 15,678 s each on 32 vCPUs (AMD EPYC, Intel Xeon).", "the strained host, for its stiffness, by r²SCAN in VASP, 6 runs (1 atoms): 311 to 1,766 s each on 32 vCPUs (AMD EPYC).", "tests of the perfect cell for a distortion and a moment, by r²SCAN in VASP (108 atoms): 12,443 s on 32 vCPUs (AMD EPYC).", "a single point by r²SCAN at the final settings, and on a denser mesh with its density held, in VASP, 10 runs (108 to 109 atoms): 3,865 to 43,911 s each on 32 vCPUs (AMD EPYC, Intel Xeon).", "a search with the learned potential PET-MAD, 6 runs: 28 to 123 s each on 8 vCPUs (AMD EPYC, Intel Xeon).", "a single point by PBEsol at the final settings, in VASP, 8 runs (108 to 109 atoms): 766 to 2,843 s each on 32 vCPUs (AMD EPYC, Intel Xeon).", "a single point by RPBE at the final settings, in VASP, 8 runs (108 to 109 atoms): 818 to 5,966 s each on 32 vCPUs (AMD EPYC, Intel Xeon)."]}